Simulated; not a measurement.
{"formula": "Ba3Rh2IrO9", "space_group": "R-3m", "property": "magnetic moments under pressure", "method": {"name": "r²SCAN, from cells of slightly less and more volume with the shape and atoms relaxed, at 0 K", "program": "dft", "known_error": "In our tests of r²SCAN on three strongly magnetic metals, the net moment's fall with pressure was within 12% of the measured one in two of them, but three times too small in YFe₂, and in 29 crystals whose d ln m/d ln V was 1 or more, another meta-GGA found no magnetic order in half, and typically differed by a factor of two in the rest."}, "notes": ["The values leave out spin–orbit coupling.", "The remaining notes are on the crystal's structure and ground state.", "Without a U, r²SCAN can turn an insulating oxide or halide with moments into a metal.", "r²SCAN can give a metal moments that are too large, or that the real one lacks, and can choose the wrong order."], "caution": "The crystal's structure or ground state is in some doubt; see the notes after the results.", "structure": {"cell": {"a": 5.774, "c": 21.695}, "sites": [["Ba", "3a", 0, 0, 0], ["Ba", "6c", 0, 0, 0.224], ["Rh", "6c", 0, 0, 0.3851], ["Ir", "3b", 0, 0, 0.5], ["O", "9e", 0.5, 0, 0], ["O", "18h", 0.1571, 0.8429, 0.5572]], "relaxed_in": "r²SCAN", "starting_structure": "a guess, made by putting other elements into another crystal's structure, and relaxing or resizing it with learned potentials"}, "values": {"log_moment_slope_with_log_volume": 0.08, "hydrostatic_bulk_modulus_GPa": 111}, "ground_state": {"method": "r²SCAN", "program": "dft", "energy_above_hull_meV_per_atom": 17, "magnetic_order": "ferromagnetic"}, "notes_on_the_results": {"notes": ["With 2% less and more volume (steps of 0.02 in ln V), and the shape and atoms relaxed, in the same magnetic order, the pressure changes by +2.34 and −2.09 GPa, which is a bulk modulus of 111 GPa. Each 1% of volume changes a by 0.37% and c by 0.26%.", "The integral of the spin density's size, which is 0.07 μB per atom, changes by −0.01% when squeezed and by +0.30% when stretched, so d ln m/d ln V is 0.08. The net moment changes by −0.001 and +0.005 μB per formula unit.", "The remaining notes are on the crystal's structure and ground state.", "The Rh ions lie on a symmetry axis and, by a rough count from the net moment, may have their d level partly filled. Uniform strains that split it led to no clearly lower state, but no run started from a Jahn–Teller distortion that alternates from ion to ion. So r²SCAN could have missed a gap that needs such a distortion, or an order of the orbitals or charges."]}, "run_times": {"this_property": ["r²SCAN relaxation in a fixed cell, 5 runs (15 atoms, 500 k-points, spin-polarised): from 15 s (2 steps) to 42 s (5 steps) on 16 vCPUs, summing to 2.4 min."]}}